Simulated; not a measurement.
{"formula": "Ca2VO3", "space_group": "P-3m1", "property": "infrared spectrum", "method": {"name": "r²SCAN+U (U = 1 eV on V), from the harmonic vibrations at Γ and the Born charges, with those charges from Berry phases, and with the electronic permittivity in HSE06", "program": "dft", "known_error": "In our tests of r²SCAN on 200 measured infrared and Raman lines of 41 crystals, half of the frequencies were within 1.6% and nine in ten within 7%, soft ones worst, but no intensity was compared with a measurement; none of those tests was on a magnet."}, "notes": ["In our tests HSE06's electronic permittivity was 5% below the measured one in MnO, and 7 to 25% below PBEsol+U's in four oxides.", "By symmetry, the optical modes are 2A1g + 2Eg, seen in Raman spectra alone; and 3A2u + 3Eu, seen in infrared spectra alone.", "Only a few kinds of bond are examined in naming a mode's motion, so it may also stretch others.", "The magnetic order has less symmetry than the atoms, and the modes are averaged over its domains, so any splitting that it causes is left out.", "The lines are at their harmonic, transverse frequencies. Stability away from Γ wasn't calculated. Intensities are areas, averaged over directions and for a mole of the formula as it's written. A relative one has the largest as 100, and is null where symmetry forbids the line. Brackets give the direction of the field that is absorbed. Only the main shares of the kinetic energy are given.", "The remaining notes are on the crystal's structure and ground state.", "In our tests on oxides, the gap in r²SCAN with a U missed measured ones by 0.5 eV on average, and was about as often too wide as too narrow.", "r²SCAN+U can choose the wrong magnetic order, or give one to a crystal that really has none."], "caution": "Some of these results are doubtful; see the notes after them.", "structure": {"cell": {"a": 3.285, "c": 7.888}, "sites": [["Ca", "2d", "1/3", "2/3", 0.3215], ["V", "1a", 0, 0, 0], ["O", "1b", 0, 0, 0.5], ["O", "2d", "1/3", "2/3", 0.8547]], "relaxed_in": "r²SCAN+U (U = 1 eV on V)", "starting_structure": "a calculated one from the Open Quantum Materials Database"}, "values": {"infrared_active_lines": 6, "strongest_line_cm-1": 407, "its_intensity_km_per_mol": 1364, "total_intensity_km_per_mol": 3736, "highest_polar_longitudinal_frequency_cm-1": 594, "lines": [{"frequency_cm-1": 177, "symmetry": "Eg", "relative_intensity": null, "raman_active": true, "kinetic_energy": "Ca 93%"}, {"frequency_cm-1": 178, "symmetry": "Eu (⊥ c)", "relative_intensity": 2, "raman_active": false, "kinetic_energy": "V 53%, Ca 35%"}, {"frequency_cm-1": 268, "symmetry": "A2u (∥ c)", "relative_intensity": 7, "raman_active": false, "kinetic_energy": "V 53%, Ca 39%"}, {"frequency_cm-1": 309, "symmetry": "A1g", "relative_intensity": null, "raman_active": true, "kinetic_energy": "Ca 74%, O 26%"}, {"frequency_cm-1": 325, "symmetry": "Eu (⊥ c)", "relative_intensity": 78, "raman_active": false, "kinetic_energy": "O 83%, Ca 17%", "motion": "stretches Ca–O"}, {"frequency_cm-1": 356, "symmetry": "A2u (∥ c)", "relative_intensity": 82, "raman_active": false, "kinetic_energy": "O 73%", "motion": "stretches Ca–O"}, {"frequency_cm-1": 385, "symmetry": "Eg", "relative_intensity": null, "raman_active": true, "kinetic_energy": "O 93%"}, {"frequency_cm-1": 407, "symmetry": "Eu (⊥ c)", "relative_intensity": 100, "raman_active": false, "kinetic_energy": "O 78%, V 19%", "motion": "stretches V–O"}, {"frequency_cm-1": 497, "symmetry": "A2u (∥ c)", "relative_intensity": 5, "raman_active": false, "kinetic_energy": "O 92%", "motion": "stretches Ca–O"}, {"frequency_cm-1": 518, "symmetry": "A1g", "relative_intensity": null, "raman_active": true, "kinetic_energy": "O 74%, Ca 26%", "motion": "stretches Ca–O"}]}, "ground_state": {"method": "r²SCAN+U", "program": "dft", "energy_above_hull_meV_per_atom": 27, "magnetic_order": "antiferromagnetic"}, "notes_on_the_results": {"notes": ["The second strongest line, at 356 cm⁻¹, is 82% as strong as the strongest, so a small error could make them change places.", "The Born charges, as means over directions and each element's atoms, are 2.52 for Ca, 1.48 for V and −2.18 for O. A line's dipole needn't follow from the mean Born charges, since their principal values run from 0.61 to 1.92 for V and from −2.88 to −1.74 for O.", "The remaining notes are on the crystal's structure and ground state.", "The lowest calculated mixture of competing phases rests on the fitted energy of V, with which that metal's compounds are usually off by 0.1 eV for each of its atoms, and seldom by over 0.3. Alloys and other metal-rich compounds of V are left out in r²SCAN+U, and one of them might lower the mixture.", "A non-collinear magnetic order, of which none was calculated, is likely to be lower.", "In its magnetic order, a distortion shifts atoms by up to 0.03 Å, which is averaged out in the structure that is given."]}, "run_times": {"this_property": ["r²SCAN+U finite-difference Γ-point phonons with their ground state (24 atoms, 48 k-points, spin-polarised): 21 min on 16 vCPUs (AMD EPYC).", "r²SCAN+U single point with Berry-phase polarisation, 19 runs (24 atoms, 100 k-points, spin-polarised): 65 s to 3.8 min each on 16 vCPUs, summing to 44 min.", "HSE06 single point (24 atoms, 3×3×3 k-mesh, spin-polarised): 51 s on 16 vCPUs (AMD EPYC).", "HSE06 DFPT permittivity and Born charges with their ground state (24 atoms, 3×3×3 k-mesh, spin-polarised): 20 min on 32 vCPUs (AMD EPYC).", "Together these used 28 vCPU-hours."]}}